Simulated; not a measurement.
{"formula": "MgCoCrS4", "space_group": "Imma", "property": "magnetic ground state among collinear orders", "method": {"name": "r²SCAN", "program": "dft", "known_error": "On insulators without a U in our tests, it told rightly whether a magnet has a net moment or is an antiferromagnet in 124 of 135, missed measured ordered moments by 0.4 μB on average, and gave an order to 9 of 22 that really have none. Its competing phases and elements may have used any of our builds. Put on one zero, their energies agreed within 0.13 meV per atom in nine of ten, but about one magnetic run in fifty ended in another state."}, "notes": ["The moments are spins alone, and a site's is that within a sphere whose radius is about 0.4 of its atom's shortest bond.", "A label such as S1 counts that element's sites, in the structure's order."], "caution": "Some of these results are doubtful; see the notes after them.", "structure": {"cell": {"a": 7.029, "b": 7.069, "c": 9.991}, "sites": [["Mg", "4e", 0, 0.25, 0.6246], ["Co", "4c", 0.25, 0.25, 0.25], ["Cr", "4a", 0, 0, 0], ["S", "8h", 0, 0.0373, 0.2403], ["S", "8i", 0.2283, 0.25, 0.0202]], "relaxed_in": "r²SCAN", "starting_structure": "a calculated one from the Materials Project"}, "values": {"magnetic_order": "antiferromagnetic", "kind_of_order_is_decided_in_this_method": true, "net_moment_μB_per_formula_unit": 0.0, "site_moments_μB": {"Cr": [2.73, -2.73], "S1": [0.04, -0.04], "S2": [0.05, -0.05]}, "list_of_orders": [{"order": "the ground state's order (spins opposed in none of the Cr–Cr pairs at 3.53 Å, all at 6.11 Å, none at 7.03 Å and 4/5 at 7.06 Å)", "energy_meV_per_magnetic_atom": -8.7}, {"order": "spins opposed in none of the Cr–Cr pairs at 3.53 Å, half at 6.11 Å, all at 7.03 Å and 2/5 at 7.06 Å", "energy_meV_per_magnetic_atom": -5.1}, {"order": "parallel spins", "energy_meV_per_magnetic_atom": 0}, {"order": "spins opposed in half of the Cr–Cr pairs at 3.53 Å, half at 6.11 Å, all at 7.03 Å and 3/5 at 7.06 Å", "energy_meV_per_magnetic_atom": 1.6}, {"order": "spins opposed in all of the Cr–Cr pairs at 3.53 Å, none at 6.11 Å, none at 7.03 Å and 4/5 at 7.06 Å", "energy_meV_per_magnetic_atom": 10.7}]}, "ground_state": {"method": "r²SCAN", "program": "dft", "energy_above_hull_meV_per_atom": 62}, "notes_on_the_results": {"notes": ["By their coarse meshes of k-points, the list's energies can be several meV off.", "Spins are parallel out to 3.53 Å, and opposed in all of the Cr–Cr pairs at 6.11 Å and in none at 7.03 Å. The spins form alternating (001) layers, 5.0 Å apart.", "This is the lowest state found from 15 collinear starts. The list's distances and energies, per Cr, are from rougher runs with fewer k-points, on the structure relaxed from parallel spins. With the full k-points, and relaxed only where that promised a gain, this state lies 8.7 meV per Cr below parallel spins. Relaxing this order promised next to no gain, so its structure is the one to which the parallel start relaxed. The list leaves out further states, from +2.7 up.", "Without a U, the gap in r²SCAN of a compound with moments on an open d shell can be several times too narrow."]}}